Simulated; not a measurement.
{"formula": "Li5AlS4", "space_group": "P2_1/m", "property": "electronic permittivity and Born charges", "method": {"name": "HSE06 perturbation theory, with the ions held, on the structure from r²SCAN", "program": "dft", "known_error": "In our tests of HSE06 on 19 crystals without moments, the electronic permittivity was typically 2% from the measured one, and at worst 35% too low."}, "notes": ["The indices and the reflectance, at normal incidence, hold well below the gap and above the vibrations, and the polarisability is by Clausius and Mossotti's relation. A single permittivity is a mean over directions, and the single index and the reflectance follow from the mean electronic permittivity. The principal indices are listed lowest first, and the birefringence is their spread.", "Tensors have x along a and y in the plane of a and b, and a Born tensor is that of the atom at its site's listed position, with a row for each direction of the field. An element's sites are numbered in the structure's order.", "The structure's stability wasn't tested in HSE06.", "The remaining notes are on the crystal's structure and ground state.", "The gap in r²SCAN is typically 20 to 30% too narrow, by our tests."], "caution": "Some of these results are doubtful; see the notes after them.", "structure": {"cell": {"a": 6.227, "b": 7.785, "c": 6.867, "beta": 90.76}, "sites": [["Li", "2a", 0, 0, 0], ["Li", "2e", 0.0159, 0.25, 0.4642], ["Li", "2e", 0.3446, 0.25, 0.8347], ["Li", "4f", 0.354, 0.5154, 0.3343], ["Al", "2e", 0.6322, 0.25, 0.1739], ["S", "2e", 0.2687, 0.25, 0.175], ["S", "2e", 0.7522, 0.25, 0.8676], ["S", "4f", 0.243, 0.5147, 0.6697]], "relaxed_in": "r²SCAN", "starting_structure": "a calculated one from the Open Quantum Materials Database"}, "values": {"electronic_permittivity": 3.96, "refractive_index": 1.99, "principal_refractive_indices": [1.974, 1.979, 2.017], "birefringence": 0.042, "reflectance_below_the_gap": 0.11, "electronic_polarisability_Å3_per_formula_unit": 19.7, "electronic_permittivity_tensor": [[4.07, 0, 0.01], [0, 3.92, 0], [0.01, 0, 3.9]], "born_charges_e": [{"site": "Li1", "mean": 1.24, "tensor": [[1.43, 0, 0.03], [-0.1, 1.22, 0.12], [-0.07, 0.16, 1.07]]}, {"site": "Li2", "mean": 1.3, "tensor": [[1.36, 0, 0.01], [0, 1.26, 0], [0.12, 0, 1.29]]}, {"site": "Li3", "mean": 0.97, "tensor": [[0.91, 0, 0.09], [0, 1.09, 0], [0.07, 0, 0.91]]}, {"site": "Li4", "mean": 0.96, "tensor": [[0.89, -0.1, -0.05], [-0.11, 0.92, 0.06], [-0.03, -0.09, 1.07]]}, {"site": "Al", "mean": 2.32, "tensor": [[2.31, 0, 0.02], [0, 2.39, 0], [0.01, 0, 2.24]]}, {"site": "S1", "mean": -1.9, "tensor": [[-2.42, 0, 0.04], [0, -1.66, 0], [0.02, 0, -1.63]]}, {"site": "S2", "mean": -1.91, "tensor": [[-1.78, 0, 0.15], [0, -1.67, 0], [0.13, 0, -2.29]]}, {"site": "S3", "mean": -1.97, "tensor": [[-1.8, -0.14, -0.12], [-0.15, -2.24, -0.36], [-0.11, -0.24, -1.87]]}]}, "ground_state": {"method": "r²SCAN", "program": "dft", "energy_above_hull_meV_per_atom": 10, "magnetic_order": "none"}, "notes_on_the_results": {"notes": ["Those differ slightly, which adds to the error of any difference between the runs, and can by itself fail a check.", "The field's k-mesh was a little too coarse. So HSE06's response is corrected by two thirds of the change that r²SCAN shows from that mesh to a converged one, since HSE06's electronic permittivity changed by about that share in our tests. Uncorrected, the mean electronic permittivity is 3.89.", "The remaining notes are on the crystal's structure and ground state.", "The crystal lies 10 meV per atom above another structure of this formula, one built by analogy with a form of Li₅AlO₄, in space group Pmmn."]}, "run_times": {"this_property": ["HSE06 single point (20 atoms, 8 k-points): 10 s on 16 vCPUs (AMD EPYC).", "HSE06 DFPT permittivity and Born charges with their ground state (20 atoms, 8 k-points): 7.2 min on 16 vCPUs (AMD EPYC).", "r²SCAN DFPT permittivity and Born charges with their ground state (20 atoms, 8 k-points): 21 s on 16 vCPUs (AMD EPYC).", "r²SCAN DFPT permittivity and Born charges with their ground state (20 atoms, 36 k-points, further k-points of its own for the field's response): 20 s on 16 vCPUs (AMD EPYC).", "Together these used 2.2 vCPU-hours."]}}